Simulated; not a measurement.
{"formula": "Zr2Ni3AgAl2", "space_group": "P3m1", "property": "electric field gradients and quadrupole couplings", "method": {"name": "r²SCAN", "program": "our DFT code", "known_error": "In our tests on 74 crystals, 83 quadrupole couplings of various elements lay typically 10% from the measured ones, and within 25% four times in five, though small ones can be far off."}, "notes": ["The gradients are for atoms at rest. Vzz is the tensor's principal value of largest size. A coupling is the size of eQVzz/h, for the isotope's tabulated quadrupole moment Q (Stone, IAEA, INDC(NDS)-0833, 2021). A site's number counts its element's sites in the structure's order."], "caution": "Some of these results are doubtful; see the notes after them.", "values": {"sites": {"Zr1": {"Vzz_1e21_V_per_m2": -5.64, "asymmetry": 0.0, "isotope": "91Zr", "quadrupole_coupling_size_MHz": 24.0, "highest_NQR_line_MHz": 7.2}, "Zr2": {"Vzz_1e21_V_per_m2": -6.22, "asymmetry": 0.0, "isotope": "91Zr", "quadrupole_coupling_size_MHz": 26.5, "highest_NQR_line_MHz": 7.94}, "Ni1": {"Vzz_1e21_V_per_m2": 0.26, "asymmetry": 0.0, "isotope": "61Ni", "quadrupole_coupling_size_MHz": 1.02, "highest_NQR_line_MHz": 0.508}, "Ni2": {"Vzz_1e21_V_per_m2": 0.21, "asymmetry": 0.0, "isotope": "61Ni", "quadrupole_coupling_size_MHz": 0.812, "highest_NQR_line_MHz": 0.406}, "Ni3": {"Vzz_1e21_V_per_m2": -1.57, "asymmetry": 0.0, "isotope": "61Ni", "quadrupole_coupling_size_MHz": 6.14, "highest_NQR_line_MHz": 3.07}, "Ag": {"Vzz_1e21_V_per_m2": -5.86, "asymmetry": 0.0}, "Al1": {"Vzz_1e21_V_per_m2": 4.01, "asymmetry": 0.0, "Vzz_axis": "along c", "isotope": "27Al", "quadrupole_coupling_size_MHz": 14.2, "highest_NQR_line_MHz": 4.27}, "Al2": {"Vzz_1e21_V_per_m2": 4.26, "asymmetry": 0.0, "Vzz_axis": "along c", "isotope": "27Al", "quadrupole_coupling_size_MHz": 15.1, "highest_NQR_line_MHz": 4.53}}}, "structure": {"cell": {"a": 4.163, "c": 8.25}, "sites": [["Zr", "1a", 0, 0, 0], ["Zr", "1b", "1/3", "2/3", 0.4668], ["Ni", "1a", 0, 0, 0.3116], ["Ni", "1a", 0, 0, 0.6418], ["Ni", "1b", "1/3", "2/3", 0.1481], ["Ag", "1b", "1/3", "2/3", 0.8159], ["Al", "1c", "2/3", "1/3", 0.2345], ["Al", "1c", "2/3", "1/3", 0.689]], "relaxed_in": "r²SCAN", "starting_structure": "a calculated one from the Open Quantum Materials Database"}, "ground_state": {"method": "r²SCAN", "program": "our DFT code", "energy_above_hull_meV_per_atom": 72, "magnetic_order": "none"}, "notes_on_the_results": {"notes": ["By Löwdin's projections, Al1's p orbital along the axis of Vzz holds 0.77 electrons, and the two across it 0.96 each on average; Al2's p orbital along the axis of Vzz holds 0.78 electrons, and the two across it 0.98 each on average. These counts move charge from anions to cations, so they compare only between sites with like neighbours, and to about 0.03 electron. In our tests such counts followed large changes of a gradient, but not always those of about 10%.", "The gradient at Ni1, Ni2 and Ni3 is less sure than the known error says. In our repeats of gradients over 0.3 × 10²¹ V/m² that passed our other checks, our DFT code's and VASP's sizes differed by over a quarter at 17 of 48 sites of Ni and 12 of 44 of Ir, against 4% of all others.", "At Zr1, Zr2, Ni1, Ni2, Ni3 and Ag, a coarser mesh of k-points may change the gradient by up to a quarter, or by 0.04 × 10²¹ V/m² where it is small."]}, "run_times": {"this_property": ["Our DFT code, r²SCAN single point with electric field gradients, 2 runs (8 atoms): 23 s (1,800 k-points) and 43 s (4,000 k-points) on 16 vCPUs (AMD EPYC).", "Our DFT code, r²SCAN single point (8 atoms, 882 k-points): 48 s on 4 vCPUs (Intel Xeon).", "Together these used 21 vCPU-minutes."]}}